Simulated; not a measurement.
{"formula": "Nb3SeI3Br3Cl", "space_group": "P3m1", "property": "relaxed structure and formation energy", "method": {"name": "r²SCAN+rVV10", "program": "dft", "known_error": "On layered crystals in our tests, it missed measured formation enthalpies by 0.08 eV per atom and volumes by 1.9% on average. Its competing phases and elements may have used any of our builds. Put on one zero, their energies agreed within 0.13 meV per atom in nine of ten, but about one magnetic run in fifty ended in another state."}, "notes": ["A learned potential took the relaxation's first steps, and DFT finished it. No distortion of lower symmetry was looked for, except any that an order of spins or orbitals brings, so the crystal may be unstable against one.", "The values with spin–orbit coupling rest on a further run, with no atom moved. All the others leave it out.", "In our tests the cohesive energies of 22 transition metals missed by 0.4 eV per atom on average, and a compound carries its elements' errors in proportion.", "Our list of phases has no other structure of this formula, so none was compared."], "caution": "Some of these results are doubtful; see the notes after them.", "values": {"formation_energy_eV_per_atom": -1.016, "energy_above_hull_meV_per_atom": 35, "cohesive_energy_eV_per_atom": 4.03, "band_gap_eV": 0.87, "gap_is_direct": false, "least_direct_gap_eV": 0.88, "density_g_per_cm3": 5.48, "volume_Å3_per_atom": 27.91, "magnetic_order": "none", "formation_energy_with_spin_orbit_eV_per_atom": -1.01, "band_gap_with_spin_orbit_eV": 0.82, "least_direct_gap_with_spin_orbit_eV": 0.82, "dimensions_of_bonding": 2, "is_polar": true, "nearest_neighbours_Å": {"Nb–Se": 2.51, "Nb–Br": 2.57, "Nb–Cl": 2.81, "Nb–I": 2.87}, "neighbours": {"Nb": "1 Se at 2.51 Å, 2 Br at 2.57 Å, 1 Cl at 2.81 Å, 2 I at 2.87 Å and 2 Nb at 2.93 Å [NbSeBr₂ClI₂ octahedron, uneven bonds, angles 77 to 109°]", "Se": "3 Nb at 2.51 Å", "I": "2 Nb at 2.87 Å (100° apart)", "Br": "2 Nb at 2.57 Å (70° apart)", "Cl": "3 Nb at 2.81 Å"}, "lowest_mixture_of_other_formulas": [{"formula": "Nb3SeI4Br3", "space_group": "P3m1", "share_of_atoms": 0.75, "formation_energy_eV_per_atom": -0.927, "structure_is_from": "OQMD"}, {"formula": "Nb3SeCl7", "space_group": "P-3m1", "share_of_atoms": 0.143, "formation_energy_eV_per_atom": -1.62, "structure_is_by_analogy": true}, {"formula": "Nb3SeBr7", "space_group": "P3m1", "share_of_atoms": 0.107, "formation_energy_eV_per_atom": -1.156, "structure_is_by_analogy": true}], "energy_above_that_mixture_meV_per_atom": 35}, "structure": {"cell": {"a": 7.331, "c": 6.596}, "sites": [["Nb", "3d", 0.1332, 0.8668, 0], ["Se", "1a", 0, 0, 0.2821], ["I", "3d", 0.5024, 0.4976, 0.2451], ["Br", "3d", 0.8323, 0.1677, 0.7458], ["Cl", "1b", "1/3", "2/3", 0.8197]], "relaxed_in": "r²SCAN+rVV10", "before_relaxation": {"source": "a calculated one from the Open Quantum Materials Database", "space_group": "P3m1", "cell": {"a": 7.394, "c": 7.069}, "sites": [["Nb", "3d", 0.1335, 0.8665, 0], ["Se", "1a", 0, 0, 0.2647], ["I", "3d", 0.5027, 0.4973, 0.2288], ["Br", "3d", 0.834, 0.166, 0.7592], ["Cl", "1b", "1/3", "2/3", 0.8337]]}}, "notes_on_the_results": {"notes": ["The hull is built from a list of measured and predicted phases of these elements, in the same method. Most of those were relaxed by a learned potential and then loosely by DFT, which in a few left the potential's cell as it was. Where a further search of such a phase's structure and magnetic order ended lower and lowers the hull, that result counts.", "Through its 1 Se, 2 I, 2 Br and 1 Cl, Nb shares edges with 4 Nb.", "The strongest bonds, judged by their lengths, form layers, and the shortest contact between those is Se–Br at 3.73 Å.", "The formation energy is relative to bcc Nb, trigonal Se, solid I₂, solid Br₂ and Cl₂ molecules.", "No lower state came from starting with parallel or opposed spins.", "The band gap is indirect, from a point near k = (0.14, 0.14, 0) to Γ. At their nearest, the two edges' k-points lie 0.23 Å⁻¹ apart. The least direct gap lies at Γ. Here k is in the reciprocal axes of the conventional cell.", "At its size, the gap in r²SCAN+rVV10 is typically 20 to 40% too narrow, by our tests, and can be under half the real one."]}, "run_times": {"relaxation_and_ground_state": ["The learned potential PET-MAD, first guess at the structure, which DFT may not use (11 atoms): 14 s on 4 vCPUs (AMD EPYC).", "r²SCAN+rVV10 single point, 5 runs (11 atoms): from 11 s (48 k-points, light settings) to 26 s (48 k-points, spin-polarised, light settings) on 4 vCPUs (Intel Xeon), summing to 89 s.", "r²SCAN+rVV10 relaxation, 2 runs (11 atoms): 8 s (150 k-points, 2 steps) and 27 s (80 k-points, 8 steps) on 16 vCPUs (Intel Xeon).", "r²SCAN+rVV10 single point with band energies (11 atoms, 5×5×5 k-mesh, bands at 75 k-points): 20 s on 16 vCPUs (Intel Xeon).", "r²SCAN+rVV10 single point with band energies (11 atoms, 5×5×5 k-mesh, bands at 17 k-points): 24 s on 4 vCPUs (Intel Xeon).", "r²SCAN+rVV10+SOC single point with band energies (11 atoms, 48 k-points, bands at 9 k-points): 26 s on 16 vCPUs (Intel Xeon).", "Together these used 30 vCPU-minutes."]}}